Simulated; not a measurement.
{"formula": "Tm3Ni6Si2", "space_group": "Im-3m", "property": "plasma frequency and Fermi velocity", "method": {"name": "r²SCAN", "program": "Our DFT code and BoltzTraP2 26.3.1", "known_error": "In our tests on 28 metals, its plasma frequencies missed the measured ones by 13% in the median and were mostly too high, most of all in the magnets Fe and FeSn, at 1.7 and 2.6 times the measured."}, "notes": ["BoltzTraP2 interpolated the bands from 3107 irreducible k-points. The sums over the Fermi surface are at 300 K, without spin–orbit coupling. The plasma frequency is Drude's, unscreened. All electrons are taken to have one mean free path λ, which isn't calculated. Correlations that make electrons heavier are left out.", "The remaining notes are on the crystal's structure and ground state.", "Tm is calculated as trivalent, with its 4f electrons held in the core, so their moment and levels are left out. Its PAW file is pslibrary's, regenerated with an added f projector that was set by agreement with VASP."], "structure": {"cell": {"a": 8.625}, "sites": [["Tm", "12e", 0.2875, 0, 0], ["Ni", "24h", 0, 0.3305, 0.3305], ["Si", "8c", 0.25, 0.25, 0.25]], "relaxed_in": "r²SCAN", "starting_structure": "a calculated one from the Materials Project"}, "values": {"plasma_frequency_eV": 1.45, "rms_fermi_velocity_1e5_m_per_s": 2.32, "resistivity_times_mean_free_path_1e-16_ohm_m2": 57.5}, "ground_state": {"method": "r²SCAN", "program": "our DFT code", "energy_above_hull_meV_per_atom": 0, "magnetic_order_without_4f_moments": "none"}, "notes_on_the_results": {"notes": ["On their own k-mesh, these sums have 0.22 states per eV and atom at the Fermi level."]}, "run_times": {"this_property": ["Our DFT code, r²SCAN single point with band energies, 19 runs (22 atoms, 6×6×6 k-mesh): from 11 s (bands at 20 k-points) to 72 s (bands at 570 k-points) on 16 vCPUs (AMD EPYC), summing to 15 min.", "BoltzTraP2, band interpolation and Boltzmann transport, 7 runs (22 atoms, 12 bands): from 5 s (20 irreducible k-points) to 2.7 min (3,107 irreducible k-points) on 4 vCPUs (AMD EPYC), summing to 3.7 min.", "Together these used 4.2 vCPU-hours."]}}